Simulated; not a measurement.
{"formula": "KNa2CrF6", "space_group": "P2_1/c", "property": "a calculation that gave no result", "of": {"calculation": "magnetocrystalline anisotropy", "settings": {"functional": "r2SCAN", "self-consistent": false}}, "method": {"name": "magnetocrystalline anisotropy, for the crystal as relaxed in r²SCAN+U (U = 1 eV on Cr)", "program": "dft"}, "notes": ["The remaining notes are on the crystal's structure and ground state.", "In our tests on five chlorides and bromides, the gap in r²SCAN with a U was up to 1.5 eV too narrow. We have tested no fluoride, whose gap may be several eV too narrow.", "r²SCAN+U can choose the wrong magnetic order, or give one to a crystal that really has none."], "caution": "The crystal's structure or ground state is in some doubt; see the notes after the results.", "structure": {"cell": {"a": 5.618, "b": 6.071, "c": 9.848, "beta": 123.82}, "sites": [["K", "2a", 0, 0, 0], ["Na", "4e", 0.2148, 0.0282, 0.7166], ["Cr", "2d", 0.5, 0, 0.5], ["F", "4e", 0.1835, 0.1463, 0.4796], ["F", "4e", 0.2382, 0.7369, 0.8735], ["F", "4e", 0.4313, 0.1376, 0.3049]], "relaxed_in": "r²SCAN+U (U = 1 eV on Cr)", "starting_structure": "a calculated one from the Alexandria database"}, "ground_state": {"method": "r²SCAN+U", "program": "dft", "energy_above_hull_meV_per_atom": 46, "magnetic_order": "ferromagnetic", "kind_of_order_is_decided_in_this_method": false}, "notes_on_the_results": {"notes": ["The anisotropy is not settled, since second variation comes out unstable, and self-consistent runs alone aren't made for an order of so low a symmetry. The finest k-mesh has 36 points, with a smearing of 0.05 eV. An unstable response may be the method's fault, or the calculated collinear order may be no minimum.", "The remaining notes are on the crystal's structure and ground state.", "The magnetic order is undecided, since the lowest states are too close to rank with confidence."]}, "run_times": {"this_calculation": ["r²SCAN single point with force-theorem magnetic anisotropy, stopped by an error, 3 runs (20 atoms, 36 k-points, spin-polarised): 33 to 46 s each on 16 vCPUs (Intel Xeon), summing to 1.9 min.", "r²SCAN single point (20 atoms, 36 k-points, spin-polarised): 96 s on 4 vCPUs (Intel Xeon).", "pymatgen, Ewald sums of magnetic dipoles: 1 s on 4 vCPUs (AMD EPYC).", "Together these used 36 vCPU-minutes."]}}